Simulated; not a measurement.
{"formula": "MgSe", "space_group": "F-43m", "property": "point defect", "of": {"defect": "N on Se's site"}, "method": {"name": "r²SCAN+rVV10 supercell at one k-point, searched from several starting structures in PBEsol, corrected for its size, and set against HSE06's band edges", "program": "VASP 6.6.1, with our DFT code for the band edges and the permittivity, and pydefect 0.10.1 for the correction", "known_error": "Twenty-four acceptors' levels were 0.26 eV from measured ones on average, and mostly too deep, and localised holes were up to 0.8 eV too deep; formation energies were 0.5 eV off for Schottky and Frenkel pairs, nearly all in halides, and a like calculation of neutral oxygen vacancies was 0.8 eV off."}, "notes": ["Charges from +3 to −1 were calculated, in a supercell of 54 atoms whose images lie 12.6 Å apart. There, at one mean-value k-point, away from Γ, VASP relaxed 22 defect structures with PBEsol, and then, with r²SCAN+rVV10, the best at each charge that the defect held. A relaxation stops, often at its first step in the second functional, once it is predicted to gain under 4 meV more in the first or 8 meV in the second, and that gain is counted. One that runs out of steps may have up to 50 meV left. The size correction (after Kumagai and Oba) uses a static permittivity of 6.6.", "The remaining notes are on the crystal's structure and ground state.", "The gap in r²SCAN+rVV10 is typically 20 to 30% too narrow, by our tests."], "caution": "Some of these results are doubtful; see the notes after them.", "structure": {"cell": {"a": 5.928}, "sites": [["Mg", "4a", 0, 0, 0], ["Se", "4c", 0.25, 0.25, 0.25]], "relaxed_in": "r²SCAN+rVV10", "starting_structure": "a calculated one from the Open Quantum Materials Database"}, "values": {"host_band_gap_eV": 3.67, "stable_charges": [0, -1], "further_charges_may_be_stable": true, "transition_levels": [{"charges": "0/-1", "above_valence_band_eV": 1.12, "below_conduction_band_eV": 2.55, "kind": "hole localised at the defect"}], "formation_energy_with_fermi_level_at_valence_band_top_eV": {"+3": null, "+2": 2.68, "+1": 2.66, "0": 2.38, "-1": 3.5}, "formation_energy_with_fermi_level_in_mid_gap_eV": 1.67, "growth_for_these_energies": {"favours_the_defect": "most", "chemical_potentials_from_elements_at_0_K_eV": {"N": -1.03, "Se": -1.99}, "in_equilibrium_with": ["N₂ gas at 1000 K and 1 bar", "solid Mg₃N₂ from the Materials Project"]}, "unpaired_electrons": {"0": 1, "-1": 0}, "capture_of_a_carrier": {"charge_before": 0, "captures": "electron", "zero_phonon_line_eV": 2.55, "relaxation_energy_eV": 0.64, "mean_phonon_energy_meV": 40, "huang_rhys_factor": 15.9, "classical_barrier_to_nonradiative_capture_eV": 1.44, "emission_peak_if_radiative_eV": 1.91, "emission_width_at_300_K_eV": 0.47}}, "ground_state": {"method": "r²SCAN+rVV10", "program": "our DFT code", "energy_above_hull_meV_per_atom": 24, "magnetic_order": "none"}, "notes_on_the_results": {"notes": ["Aligned by the mean electrostatic potential, HSE06's valence-band top lies 0.34 eV below r²SCAN+rVV10's, and its conduction-band bottom 0.03 eV above r²SCAN+rVV10's, whose gap is 3.30 eV with the supercell's settings. Unless it is said below, a deep level stays put while those edges move, so its depth changes by that edge's shift.", "At the level (0/−1) the hole is localised on a single N (one with 4 Mg neighbours). Its energy is taken from the orbital that it empties, in the distorted cell with that orbital filled, since r²SCAN would spread it out, and moves with the valence-band top from r²SCAN to HSE06. It isn't known whether the defect can turn positive, since no starting structure put a second hole into the first one's distortion.", "At a charge of −1, it has 4 Mg at 2.04 Å, where Se had 4 Mg at 2.57 Å. At a charge of 0 the defect has the localised hole. 72% of its orbital is on one N. The N's 4 bonds to Mg, of 2.04 Å, lengthen by between 0.09 and 0.21 Å.", "At a charge of +1 it or the atoms near it can rearrange, but the best such structure that was found misses being stable by 0.27 eV where it comes nearest: it has 1 Se at 2.02 Å and 3 Mg at 2.09 to 2.11 Å, where Se had 4 Mg at 2.57 Å (of which 1 Mg is now 4.24 Å away), and lies 1.2 Å off the site, and one Se atom has moved 1.1 Å towards the defect's site.", "At a charge of 0 the defect can capture an electron from the conduction-band bottom, which frees 2.55 eV. The atoms then move, by 2.1 amu^½ Å in mass-weighted distance, and give 0.64 eV to phonons, so the emission peaks at 1.91 eV. Of that relaxation, 0.15 eV is the correction for the cell's size, mostly for the ions' polarisation beyond it. The motion and its forces are only those within the cell. By the forces that set off that motion, the phonons' mean energy is 40 meV, and so the Huang–Rhys factor is 16. That makes the band 0.38 eV wide at half its height in the cold, and 0.47 eV at 300 K. The two states' parabolas cross 1.4 eV up, which is the classical barrier to capture without light. Any error in HSE06's gap passes into these energies. Stiff modes rule the phonons' mean energy, so the Huang–Rhys factor is a lower bound. In our tests in GaN, this method's emission peaks were 0.15 to 0.9 eV too low.", "Where this defect's charge is +3, +2 or +1, an atom has left its site, or a carrier lies some way off, so the defect has no clear centre. The size correction's point charge is then put at whichever of several places, among the defect's parts, makes the correction largest. One point charge describes so extended a defect only roughly, so those energies and their levels are less sure.", "N₂ is taken as no richer than at 1000 K and 1 bar, and all else is at 0 K. With the Fermi level less than 0.16 eV below the conduction-band bottom its energy is below zero, so it would form until it had pushed the Fermi level back.", "The size correction reaches 2.1 eV, so the energy at a charge of +3 is less sure. Only the nearest neighbours are listed, so longer bonds may be left out. HSE06 often makes so wide a gap too narrow, by a few tenths of an eV or, in the widest, by over 2 eV, so levels may lie further from one edge or both than is given, and one just inside the true gap may be missed. The edges' error also passes into the formation energies of charged states, and of those with a shallow or localised carrier.", "At one or more charges, the potentials at the distant atoms, on which the correction for the supercell's size is aligned, disagree among themselves. So that correction is unusually uncertain there, and the values that it's likeliest to spoil aren't given.", "The remaining notes are on the crystal's structure and ground state.", "The crystal lies 24 meV per atom above another structure of this formula, a measured one (COD 9008673) in space group Fm-3m."]}, "run_times": {"this_property": ["Our DFT code, r²SCAN single point, 2 runs (2 atoms): 3 s (9×9×9 k-mesh) and 4 s (6×6×6 k-mesh) on 4 vCPUs (AMD EPYC).", "Our DFT code, r²SCAN single point with band energies, 2 runs (2 atoms, 6×6×6 k-mesh): 3 s (bands at 45 k-points) and 5 s (bands at 2 k-points) on 4 vCPUs (AMD EPYC).", "Our DFT code, HSE06 single point with band energies (2 atoms, 5×5×5 k-mesh, bands at 2 k-points): 7 s on 16 vCPUs (AMD EPYC).", "Our DFT code, r²SCAN single point with band energies (2 atoms, 7×7×7 k-mesh, bands at 4 k-points): 3 s on 4 vCPUs (Intel Xeon 6975P-C).", "Our DFT code, r²SCAN DFPT Γ-point phonons, permittivity and Born charges with their ground state (2 atoms, 6×6×6 k-mesh, further k-points of its own for the field's response): 8 s on 4 vCPUs (Intel Xeon Platinum 8488C).", "pydefect, finite-size charge corrections, 31 runs: 1 to 3 s each on 4 vCPUs, summing to 71 s.", "Its runs, timed or not, include those on the perfect crystal, and any on an element, but not those behind its hull of competing phases."]}}